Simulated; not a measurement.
{"formula": "Ga4SnBi", "space_group": "F-43m", "property": "optical response and colour of a metal", "method": {"name": "r²SCAN", "program": "dft", "known_error": "In our tests on 21 metals, its reflectance near 633 nm missed the measured one by 4 percentage points in the median, but by 19 to 28 in copper, TiN and AuAl₂, and in an earlier test by 38 in VN."}, "notes": ["The spectrum is that of independent particles, without local fields or spin–orbit coupling. The free electrons' damping isn't calculated, but taken as 0.1 eV. The transitions between bands are smeared by 0.1 eV, and their lifetimes, which would smooth peaks and dips, are left out.", "A reflectance is a flat surface's at normal incidence, and the colour is that of its mirror reflection in daylight. They and ε are means over polarisations. The film is free-standing and has that mean ε, and the sunlight is AM1.5G. The sphere is far smaller than the wavelength, and a value for a range is a mean over photon energy.", "The lowest plasmon is taken as the first energy at which ε₁ rises through zero with an ε₂ under 2, or under 5 if that zero is sharp. The strongest peak of energy loss can lie far higher. Over 8 eV ε₁ often grazes zero, so the plasmon can be many eV wide, and another zero could have counted. Its energy hasn't been tested against measurement.", "The remaining notes are on the crystal's structure and ground state.", "r²SCAN puts grey tin, the reference for Sn, about 0.1 eV per atom too far below white tin, the metal (against the real difference in Mehl et al., arXiv:2010.07168). So a metal's formation energy can be about 0.1 eV too high for each Sn atom, as our fit to measured intermetallics also finds, with a wide scatter. That changes its energy above the hull only where elemental Sn is a competing phase."], "structure": {"cell": {"a": 8.082}, "sites": [["Ga", "16e", 0.6254, 0.6254, 0.6254], ["Sn", "4a", 0, 0, 0], ["Bi", "4c", 0.25, 0.25, 0.25]], "relaxed_in": "r²SCAN", "starting_structure": "a calculated one from the Alexandria database"}, "values": {"unscreened_plasma_energy_of_free_electrons_eV": 9.78, "lowest_plasmon_eV": 13.5, "interband_onset_eV": null, "reflectance_percent": {"450 nm": 90, "550 nm": 90, "633 nm": 90, "650 nm": 90}, "permittivity_at_633_nm": {"ε1": -54, "ε2": 23}, "interband_ε2": {"0.5 eV": 248, "0.75 eV": 110, "1 eV": 95, "1.25 eV": 50, "1.5 eV": 46, "2 eV": 20, "3 eV": 6.4, "5 eV": 1.4}, "plasmonic_quality_−ε1/ε2_at_633_nm": 2.3, "colour_CIELAB": {"L*": 96, "a*": 0, "b*": 0, "C*": 0}, "sunlight_absorbed_by_an_opaque_piece_percent": 10, "daylight_through_a_10_nm_film_percent": 9, "absorption_of_a_small_sphere_in_water_um2_per_um3": {"400 to 700 nm": 2.8, "700 to 1350 nm": 0.82}, "mean_interband_ε2_from_800_to_2500_nm": 96}, "ground_state": {"method": "r²SCAN", "program": "dft", "energy_above_hull_meV_per_atom": 250, "magnetic_order": "none"}, "notes_on_the_results": {"notes": ["With the transitions between bands, the lowest plasmon lies at 13.50 eV, where the mean ε₁ rises through zero and ε₂, with the free electrons' part, is 0.20.", "The mean ε₂ of the transitions between bands is already over 1 at 0.3 eV, the lowest energy that is looked at, so no onset is given. A clear window, in which it stays under 1 just above the plasmon, is looked for only where the plasmon lies under 5 eV.", "The absorption of a small sphere of it in water has no strong, clear peak between 0.5 and 5 eV, but rises to 32 μm² per μm³ by 5 eV. The sphere's plasmon needs ε₁ near −3.5 and a small ε₂."]}, "run_times": {"this_property": ["r²SCAN single point with independent-particle optics (6 atoms, 8×8×8 k-mesh, 83 bands, k·p interpolation between the k-points): 38 s on 4 vCPUs (AMD EPYC)."]}}